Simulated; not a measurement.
{"formula": "Ti6Pd5Au", "space_group": "Immm", "property": "altermagnetism and spin splitting", "method": {"name": "r²SCAN", "program": "dft", "known_error": "Its classing of a given order agreed with a second analysis for all 137 antiferromagnets in our tests, so it is as sure as the calculated order and structure."}, "notes": ["In the calculated order, spins are parallel out to 2.84 Å, and opposed in all of the Ti1–Ti1 pairs at 3.82 Å and in all of the Ti2–Ti2 pairs at 3.86 Å. An element's sites are numbered as they come in the structure. The real crystal's pattern can be another.", "The values leave out spin–orbit coupling.", "The remaining notes are on the crystal's structure and ground state.", "r²SCAN can give a metal moments that are too large, or that the real one lacks, and can choose the wrong order."], "structure": {"cell": {"a": 4, "b": 7.817, "c": 12.003}, "sites": [["Ti", "4g", 0, 0.2445, 0], ["Ti", "8l", 0, 0.2529, 0.3324], ["Pd", "2b", 0, 0.5, 0.5], ["Pd", "4i", 0, 0, 0.1675], ["Pd", "4j", 0.5, 0, 0.3331], ["Au", "2c", 0.5, 0.5, 0]], "relaxed_in": "r²SCAN", "starting_structure": "a calculated one from the Alexandria database"}, "values": {"is_altermagnet": false, "largest_spin_moment_within_a_sphere_μB": 0.69, "best_other_order_less_best_altermagnet_meV_per_magnetic_atom": -17}, "ground_state": {"method": "r²SCAN", "program": "dft", "energy_above_hull_meV_per_atom": 21, "magnetic_order": "antiferromagnetic"}, "notes_on_the_results": {"notes": ["It isn't an altermagnet, since a translation takes one spin's atoms to the other's, which makes the two spins' bands the same at every k-point. Of the orders that were searched, the best altermagnet lies 17 meV per Ti higher. That compares the best order of each sort on the structure and k-points of the search's rougher runs, and so leaves out what each gains by relaxing."]}}